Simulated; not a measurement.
{"formula": "LaRh2P2", "space_group": "P4/nmm", "property": "plasma frequency and Fermi velocity", "method": {"name": "r²SCAN", "program": "The DFT code and BoltzTraP2 26.3.1", "known_error": "In our tests on 28 metals, its plasma frequencies missed the measured ones by 13% in the median and were mostly too high, most of all in the magnets Fe and FeSn, at 1.7 and 2.6 times the measured."}, "notes": ["BoltzTraP2 interpolated the bands from 1904 irreducible k-points. The sums over the Fermi surface are at 300 K, without spin–orbit coupling. The plasma frequency is Drude's, unscreened. All electrons are taken to have one mean free path λ, which isn't calculated. Correlations that make electrons heavier are left out."], "structure": {"origin_choice": 2, "cell": {"a": 4.201, "c": 9.608}, "sites": [["La", "2c", 0.25, 0.25, 0.258], ["Rh", "2a", 0.75, 0.25, 0], ["Rh", "2c", 0.25, 0.25, 0.6094], ["P", "2b", 0.75, 0.25, 0.5], ["P", "2c", 0.25, 0.25, 0.8631]], "relaxed_in": "r²SCAN", "starting_structure": "a calculated one from the Materials Project"}, "values": {"plasma_frequency_eV": 3.24, "rms_fermi_velocity_1e5_m_per_s": 3.67, "resistivity_times_mean_free_path_1e-16_ohm_m2": 19.0, "lowest_plasma_frequency_eV": 2.12, "highest_plasma_frequency_eV": 3.68, "resistivity_times_mean_free_path_along_best_axis_1e-16_ohm_m2": 15.2, "resistivity_times_mean_free_path_along_worst_axis_1e-16_ohm_m2": 37.0}, "ground_state": {"method": "r²SCAN", "program": "dft", "energy_above_hull_meV_per_atom": 2, "magnetic_order": "none"}, "notes_on_the_results": {"notes": ["The plasma frequency is 3.68 eV in the ab plane and 2.12 along c, with a root mean square of 3.24.", "The resistivity times λ is 15.2 × 10⁻¹⁶ Ω m² in the ab plane and 37.0 along c, with a harmonic mean of 19.0."]}, "run_times": {"this_property": ["r²SCAN single point with band energies (10 atoms, 256 k-points, bands at 56 k-points): 25 s on 4 vCPUs (Intel Xeon).", "r²SCAN single point with band energies, 9 runs (10 atoms, 256 k-points): from 9 s (bands at 320 k-points) to 45 s (bands at 952 k-points) on 16 vCPUs, summing to 2.6 min.", "BoltzTraP2, band interpolation and Boltzmann transport, 5 runs (10 atoms, 7 bands): from 4 s (56 irreducible k-points) to 31 s (1,904 irreducible k-points) on 4 vCPUs (AMD EPYC), summing to 52 s.", "Together these used 47 vCPU-minutes."]}}